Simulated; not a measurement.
{"formula": "KMgRhF6", "space_group": "Imma", "property": "effective masses", "method": {"name": "r²SCAN without spin–orbit coupling or phonons, as the bare bands' conductivity masses, averaged over each edge's carriers at 300 K", "program": "The DFT code and BoltzTraP2 26.3.1"}, "notes": ["A carrier's mass is the harmonic mean over directions.", "The distance to the next band is the least at one k-point, among the states within 0.1 eV of the edge.", "Values are capped at 50 mₑ. A heavier mass is only rough, and the interpolation's noise can make it far too light.", "Coordinates of k are in the reciprocal axes of the conventional cell.", "The remaining notes are on the crystal's structure and ground state.", "In our tests on compounds of Rh, Ir, Pd, Pt or Au with oxygen or a halogen, the gap in r²SCAN was typically 30 to 50% narrower than HSE06's, which may itself be too wide."], "caution": "Some of these results are doubtful; see the notes after them.", "structure": {"cell": {"a": 7.186, "b": 7.187, "c": 10.414}, "sites": [["K", "4e", 0, 0.25, 0.5722], ["Mg", "4c", 0.25, 0.25, 0.25], ["Rh", "4a", 0, 0, 0], ["F", "4e", 0, 0.25, 0.3105], ["F", "4e", 0, 0.25, 0.9189], ["F", "16j", 0.2074, 0.0524, 0.1189]], "relaxed_in": "r²SCAN", "starting_structure": "a calculated one from the Alexandria database"}, "values": {"electron_mass_mₑ": 3.3, "electron_masses_by_direction_mₑ": {"along b": 1.1, "along a": 41, "along c": "over 50"}, "electron_density_of_states_mass_mₑ": 6.9, "effective_density_of_conduction_states_at_300_K_per_cm3": 4.5e+20, "conduction_bottom_at": "Γ", "distance_to_the_next_conduction_band_eV": 0.76, "hole_mass_mₑ": 5.3, "hole_masses_by_direction_mₑ": {"along b": 1.9, "along c": 41, "along a": "over 50"}, "hole_density_of_states_mass_mₑ": 8.3, "effective_density_of_valence_states_at_300_K_per_cm3": 6e+20, "valence_top_at": "zone-boundary point k = (0, 0, 1)", "distance_to_the_next_valence_band_eV": 0.08}, "ground_state": {"method": "r²SCAN", "program": "dft", "energy_above_hull_meV_per_atom": 16, "magnetic_order": "none"}, "notes_on_the_results": {"notes": ["Electrons, whose edge lies at Γ: 1.15 mₑ along b, 40.7 along a and 56 along c, with a harmonic mean of 3.29. Their density-of-states mass, with all bands and valleys, is 6.88 mₑ. At the edge's own wavevector, the next band lies 0.87 eV higher. Among the states within 0.1 eV of the edge, that vertical distance falls to about 0.76 eV.", "Holes, whose edge lies at the zone-boundary point k = (0, 0, 1): 1.91 mₑ along b, 41.3 along c and 63 along a, with a harmonic mean of 5.31. Their density-of-states mass, with all bands and valleys, is 8.32 mₑ. At the edge's own wavevector, the next band lies 0.21 eV lower. Among the states within 0.1 eV of the edge, that vertical distance falls to about 0.08 eV.", "The gap of these bands, 1.89 eV, is well under HSE06's with spin–orbit coupling, 3.74, but HSE06 can overstate the gaps of such compounds, so either may be the nearer."], "on_the_method": {"known_error": "We have no test on bands as narrow as its electrons' and holes', whose masses depend strongly on the functional, and whose real carriers often hop as small polarons."}}, "run_times": {"this_property": ["r²SCAN single point with band energies, 5 runs (18 atoms, 48 k-points): from 8 s (bands at 255 k-points) to 43 s (bands at 320 k-points) on 16 vCPUs, summing to 2.1 min.", "BoltzTraP2, band interpolation and Boltzmann transport (18 atoms, 7 bands, 513 irreducible k-points): 7 s on 4 vCPUs (AMD EPYC).", "Together these used 35 vCPU-minutes."]}}